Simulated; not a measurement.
{"formula": "BiAlSbO6", "space_group": "P-31c", "property": "band gap", "method": {"name": "HSE06, without phonons or spin–orbit coupling, but for the values that name the coupling", "program": "dft", "known_error": "In our tests HSE06 closed several narrow gaps, of up to 0.3 eV, and an optical one of 0.75 eV. A zero can also be false where the real crystal has a lower symmetry."}, "notes": ["The calculation keeps the crystal's symmetry, so it could miss a gap that needs orbitals or charges to order, or atoms to pair.", "The remaining notes are on the crystal's structure and ground state.", "By the formula's charges, its Bi or Sb has a partly filled s shell, so in the real crystal those ions may split into two valences and open a gap. In our tests BaBiO₃, SrBiO₃ and BiO₂ were metals with one Bi site, but had gaps in lower forms with two."], "structure": {"cell": {"a": 5.117, "c": 9.436}, "sites": [["Bi", "2b", 0, 0, 0], ["Al", "2c", "1/3", "2/3", 0.25], ["Sb", "2d", "2/3", "1/3", 0.25], ["O", "12i", 0.0106, 0.368, 0.1392]], "relaxed_in": "r²SCAN", "starting_structure": "a calculated one from the Alexandria database"}, "values": {"band_gap_eV": 0.0, "band_gap_with_spin_orbit_eV": 0.0}, "ground_state": {"method": "r²SCAN", "program": "dft", "energy_above_hull_meV_per_atom": 70, "band_gap_eV": 0.0, "band_gap_with_spin_orbit_eV": 0.0, "magnetic_order": "none"}, "notes_on_the_results": {"notes": ["The valence and conduction bands overlap, by at least 0.42 eV.", "When HSE06 is made self-consistent with spin–orbit coupling, any gap is still under 0.05 eV."]}, "run_times": {"this_property": ["HSE06 single point with band energies (18 atoms, 75 k-points, bands at 9 k-points): 4.1 min on 16 vCPUs (AMD EPYC).", "HSE06+SOC single point with band energies (18 atoms, 75 k-points, bands at 2 k-points): 4.7 min on 32 vCPUs (AMD EPYC).", "Together these used 3.6 vCPU-hours."]}}